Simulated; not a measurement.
{"formula": "Ca2RuSbO6", "space_group": "P2_1/c", "property": "effective masses", "method": {"name": "r²SCAN without spin–orbit coupling or phonons, as the bare bands' conductivity masses, averaged over each edge's carriers at 300 K", "program": "The DFT code and BoltzTraP2 26.3.1"}, "notes": ["A carrier's mass is the harmonic mean over directions.", "The distance to the next band is the least at one k-point, among the states within 0.1 eV of the edge.", "Spin–orbit coupling on its heavy atoms can change the masses markedly.", "The moments are held in their order, which a real crystal may have lost at 300 K. Another order, even of nearly the same energy, can halve or double a heavy mass.", "Values are capped at 50 mₑ. A heavier mass is only rough, and the interpolation's noise can make it far too light.", "The remaining notes are on the crystal's structure and ground state.", "The magnetic orders were compared without spin–orbit coupling, which is strong on Ru, and can change which is lowest.", "r²SCAN can choose the wrong magnetic order, or give one to a crystal that really has none."], "caution": "Some of these results are doubtful; see the notes after them.", "structure": {"cell": {"a": 5.408, "b": 5.673, "c": 9.338, "beta": 124.3}, "sites": [["Ca", "4e", 0.232, 0.0574, 0.7503], ["Ru", "2a", 0, 0, 0], ["Sb", "2d", 0.5, 0, 0.5], ["O", "4e", 0.152, 0.1901, 0.4503], ["O", "4e", 0.2553, 0.706, 0.4474], ["O", "4e", 0.3544, 0.0382, 0.2516]], "relaxed_in": "r²SCAN", "starting_structure": "a calculated one from the Alexandria database"}, "values": {"electron_mass_mₑ": 25, "electron_masses_by_direction_mₑ": {"at 2° from c": 13, "along b": 31, "at 2° from the normal to the bc plane": "over 50"}, "electron_density_of_states_mass_mₑ": 19, "effective_density_of_conduction_states_at_300_K_per_cm3": 2.1e+21, "distance_to_the_next_conduction_band_of_its_spin_eV": 0.0, "hole_mass_mₑ": 11, "hole_masses_by_direction_mₑ": {"at 2° from c": 7.6, "along b": 8.1, "at 2° from the normal to the bc plane": "over 50"}, "hole_density_of_states_mass_mₑ": 16, "effective_density_of_valence_states_at_300_K_per_cm3": 1.6e+21, "distance_to_the_next_valence_band_of_its_spin_eV": 0.0}, "ground_state": {"method": "r²SCAN", "program": "dft", "energy_above_hull_meV_per_atom": 62, "magnetic_order": "antiferromagnetic"}, "notes_on_the_results": {"notes": ["Electrons: 12.9 mₑ at 2° from c, 30.7 along b and 130 at 2° from the normal to the bc plane, with a harmonic mean of 25.5. Their density-of-states mass, with all bands and valleys, is 19.2 mₑ. At the edge's own wavevector, the next band of its spin lies 0.11 eV higher. Among the states within 0.1 eV of the edge, that vertical distance falls to zero.", "Holes: 7.59 mₑ at 2° from c, 8.13 along b and 63 at 2° from the normal to the bc plane, with a harmonic mean of 11.1. Their density-of-states mass, with all bands and valleys, is 15.7 mₑ. Two bands of one spin meet at the edge, to within 5 meV.", "HSE06 puts a band edge in another valley, so the masses may differ from these.", "The gap of these bands, 0.71 eV, is well under HSE06's, 2.26, so their edges may be other states than the real ones, or have other shapes.", "The magnetic cell is twice as large as the crystal's primitive cell. That folds the bands, so the next band can be the same one, brought from another wavevector.", "The remaining notes are on the crystal's structure and ground state.", "Without a U, the gap in r²SCAN of a compound with moments on an open d shell can be several times too narrow."], "on_the_method": {"known_error": "We have no test on magnets or on bands as narrow as its electrons' and holes', whose masses depend strongly on the functional, and whose real carriers often hop as small polarons."}}, "run_times": {"this_property": ["r²SCAN single point with band energies, 6 runs (40 atoms, 96 k-points, spin-polarised): from 51 s (bands at 1 k-point) to 3.3 min (bands at 320 k-points) on 16 vCPUs (AMD EPYC), summing to 13 min.", "BoltzTraP2, band interpolation and Boltzmann transport (40 atoms, 16 bands, 301 irreducible k-points): 7 s on 4 vCPUs (AMD EPYC).", "Together these used 3.4 vCPU-hours."]}}